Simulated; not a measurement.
{"formula": "LaB3O6", "space_group": "C2/c", "property": "Seebeck coefficient against doping and temperature", "of": {"carriers": "electrons"}, "method": {"name": "Boltzmann equation at a constant relaxation time, on r²SCAN's bands with spin–orbit coupling", "program": "The DFT code and BoltzTraP2 26.3.1"}, "notes": ["BoltzTraP2 interpolated the bands from 283 k-points that symmetry leaves distinct, and misses further points near the edges by about 1 meV.", "Each mass is that of one parabolic band with as many electrons and the same conductivity or Seebeck coefficient.", "The values without an axis are for grains of all orientations side by side. In so low a symmetry the axes are the conductivity's principal ones, which are found anew at each doping and temperature.", "While one sign of carrier conducts, the coefficient depends on how the relaxation time changes with energy, and not on its length. The second set of values has scattering in proportion to the density of states, which in doped crystals missed measurements by more, nearly always falling short, and sometimes had the wrong sign.", "Doping only moves the Fermi level in the static crystal's bands, which is crude at 10²¹ per cm³. Phonon drag and polarons are left out, and whether the crystal can be so doped or so heated isn't calculated.", "The remaining notes are on the crystal's structure and ground state.", "The gap in r²SCAN is typically 20 to 30% too narrow, by our tests."], "caution": "Some of these results are doubtful; see the notes after them.", "values": {"net_doping_per_cm3": [1e+18, 1e+19, 1e+20, 1e+21], "seebeck_coefficient_microvolt_per_K": {"300 K": [-856, -658, -460, -261], "600 K": [-912, -714, -516, -317], "900 K": [-941, -742, -544, -345]}, "seebeck_coefficient_with_scattering_by_density_of_states_microvolt_per_K": {"300 K": [-840, -642, -443, -245], "600 K": [-904, -706, -508, -310], "900 K": [-944, -746, -547, -349]}, "seebeck_coefficient_by_axis_microvolt_per_K": {"best conducting": {"300 K": [-856, -657, -459, -260], "600 K": [-922, -724, -526, -328], "900 K": [-953, -754, -556, -357]}, "second": {"300 K": [-854, -656, -458, -258], "600 K": [-902, -703, -505, -306], "900 K": [-926, -728, -530, -330]}, "third": {"300 K": [-860, -662, -463, -264], "600 K": [-900, -702, -503, -304], "900 K": [-924, -726, -527, -328]}}, "conductivity_over_relaxation_time_1e18_per_ohm_m_s": {"300 K": [0.00022, 0.0022, 0.022, 0.21], "600 K": [0.00011, 0.0011, 0.011, 0.11], "900 K": [7.5e-05, 0.00075, 0.0075, 0.073]}, "conductivity_over_relaxation_time_by_axis_1e18_per_ohm_m_s": {"best conducting": {"300 K": [0.00034, 0.0034, 0.034, 0.32], "600 K": [0.00018, 0.0018, 0.018, 0.17], "900 K": [0.00013, 0.0013, 0.013, 0.12]}, "second": {"300 K": [0.00017, 0.0017, 0.017, 0.16], "600 K": [8e-05, 0.0008, 0.008, 0.077], "900 K": [5.1e-05, 0.00051, 0.0051, 0.049]}, "third": {"300 K": [0.00015, 0.0015, 0.015, 0.15], "600 K": [7.4e-05, 0.00074, 0.0074, 0.072], "900 K": [4.7e-05, 0.00047, 0.0047, 0.045]}}, "fermi_level_above_the_conduction_band_bottom_eV": {"300 K": [-0.23, -0.17, -0.11, -0.05], "600 K": [-0.49, -0.37, -0.25, -0.13], "900 K": [-0.77, -0.59, -0.41, -0.23]}, "conductivity_mass_in_electron_masses": {"300 K": [130, 130, 130, 140], "600 K": [250, 250, 250, 260], "900 K": [380, 380, 380, 390]}, "seebeck_mass_in_electron_masses": {"300 K": [17, 17, 17, 16], "600 K": [13, 13, 13, 13], "900 K": [11, 11, 11, 10]}, "highest_power_factor_over_relaxation_time_1e10_W_per_m_K2_s": {"300 K": 1.4, "600 K": 1.1, "900 K": 0.87}, "doping_at_that_power_factor_per_cm3": {"300 K": 1e+21, "600 K": 1e+21, "900 K": 1e+21}, "seebeck_coefficient_at_that_power_factor_microvolt_per_K": {"300 K": -261, "600 K": -317, "900 K": -345}, "gap_of_these_bands_eV": 5.39}, "structure": {"cell": {"a": 9.943, "b": 8.177, "c": 6.515, "beta": 127.09}, "sites": [["La", "4e", 0, 0.1994, 0.25], ["B", "4e", 0, 0.7784, 0.25], ["B", "8f", 0.2264, 0.4304, 0.08], ["O", "8f", 0.1029, 0.3123, 0.9893], ["O", "8f", 0.1062, 0.1142, 0.7163], ["O", "8f", 0.2012, 0.4162, 0.4957]], "relaxed_in": "r²SCAN", "starting_structure": "a measured one from the Crystallography Open Database"}, "ground_state": {"method": "r²SCAN", "program": "dft", "energy_above_hull_meV_per_atom": 7, "magnetic_order": "none"}, "notes_on_the_results": {"notes": ["The electrons are so heavy that they may hop rather than move in bands, which the calculation assumes.", "The bands have a gap of 5.39 eV, against a gap of 5.43 eV without spin–orbit coupling. r²SCAN puts empty f bands too low and filled ones too high, so these results would be unreliable if the narrow f bands of La lay near a band edge, which this calculation doesn't tell.", "Within 0.3 eV of their bottom, the conduction bands have minima at Γ (one valley), at Γ (one valley, 0.03 eV higher), at the zone-boundary point k = (1, 0, −0.5) (one valley, 0.07 eV higher), at the zone-boundary point k = (0.5, 0.5, 0) (one valley, 0.09 eV higher) and further off at other points. Here k is in the reciprocal axes of the conventional cell. Valleys with a barrier of under 15 meV between them count as one.", "The highest power factor is sought among the dopings of 10¹⁷ to 10²¹ per cm³ that give the coefficient the carriers' own sign, and leave the Fermi level within 0.5 eV of the gap. At 300, 600 and 900 K it is still rising at one of those limits."], "on_the_method": {"known_error": "In our only tests with gaps over 1 eV in r²SCAN, on three oxides and TiCoSb, whose gaps reach 2.2 eV, it fell short of all 14 measured coefficients, typically by a third."}}, "run_times": {"this_property": ["r²SCAN+SOC single point with band energies, 2 runs (20 atoms, 48 k-points): 22 s (bands at 57 k-points) and 2.8 min (bands at 258 k-points) on 16 vCPUs.", "BoltzTraP2, band interpolation and Boltzmann transport (20 atoms, 23 bands, 283 irreducible k-points): 10 s on 4 vCPUs (AMD EPYC).", "BoltzTraP2, band interpolation and search for valleys (20 atoms, 23 bands, 283 irreducible k-points): 4 s on 4 vCPUs (AMD EPYC).", "Together these used 51 vCPU-minutes."]}}